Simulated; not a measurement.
{"formula": "SrCa2Ag6", "space_group": "P6/mmm", "property": "relaxed structure and formation energy", "method": {"name": "r²SCAN", "program": "dft", "known_error": "On alloys and other crystals with few anions or none in our tests, it missed measured formation enthalpies by 0.05 eV per atom and volumes by 1.5% on average. Its competing phases and elements may have used any of our builds. Put on one zero, their energies agreed within 0.13 meV per atom in nine of ten, but about one magnetic run in fifty ended in another state."}, "notes": ["A learned potential took the relaxation's first steps, and DFT finished it. No distortion of lower symmetry was looked for, except any that an order of spins or orbitals brings, so the crystal may be unstable against one.", "The hull is built from a list of measured and predicted phases of these elements, in the same method. Most of those were relaxed by a learned potential and then loosely by DFT, which in a few left the potential's cell as it was.", "In our tests the cohesive energies of 22 transition metals missed by 0.4 eV per atom on average, and a compound carries its elements' errors in proportion.", "The states at the Fermi level are averaged over about 0.1 eV.", "The formation energy is relative to fcc Sr (ferromagnetic in r²SCAN, unlike the real metal; the moments lower that metal by about 8 meV per Sr atom), fcc Ca and fcc Ag.", "Our list of phases has no other structure of this formula, so none was compared."], "values": {"formation_energy_eV_per_atom": -0.247, "energy_above_hull_meV_per_atom": 35, "cohesive_energy_eV_per_atom": 2.82, "band_gap_eV": 0.0, "states_at_fermi_level_per_eV_per_atom": 0.35, "unenhanced_sommerfeld_coefficient_mJ_per_K2_per_mol_of_atoms": 0.82, "density_g_per_cm3": 6.16, "volume_Å3_per_atom": 24.39, "magnetic_order": "none", "dimensions_of_bonding": 3, "is_polar": false, "nearest_neighbours_Å": {"Ag–Ag": 2.7, "Ca–Ag": 3.31, "Sr–Ag": 3.34}, "neighbours": {"Sr": "12 Ag at 3.34 Å and 2 Sr at 3.76 Å", "Ca": "12 Ag at 3.31 Å and 2 Ca at 3.76 Å", "Ag": "3 Ag (1 at 2.70 and 2 at 2.76 Å), 4 Ca at 3.31 Å and 2 Sr at 3.34 Å"}, "lowest_mixture_of_other_formulas": [{"formula": "CaAg2", "space_group": "Imma", "share_of_atoms": 0.667, "formation_energy_eV_per_atom": -0.28, "structure_is_from": "the Materials Project"}, {"formula": "SrAg2", "space_group": "Imma", "share_of_atoms": 0.333, "formation_energy_eV_per_atom": -0.287, "structure_is_from": "the Materials Project"}], "energy_above_that_mixture_meV_per_atom": 35}, "structure": {"cell": {"a": 8.216, "c": 3.755}, "sites": [["Sr", "1a", 0, 0, 0], ["Ca", "2c", "1/3", "2/3", 0], ["Ag", "6k", 0.3356, 0, 0.5]], "relaxed_in": "r²SCAN", "before_relaxation": {"source": "a calculated one from the Alexandria database", "space_group": "P6/mmm", "cell": {"a": 8.349, "c": 3.705}, "sites": [["Sr", "1a", 0, 0, 0], ["Ca", "2c", "1/3", "2/3", 0], ["Ag", "6k", 0.3355, 0, 0.5]]}}, "notes_on_the_results": {"notes": ["No lower state came from starting with parallel spins."]}, "run_times": {"relaxation_and_ground_state": ["The learned potential PET-MAD, first guess at the structure, which DFT may not use (9 atoms): 10 s on 4 vCPUs (AMD EPYC).", "r²SCAN single point, 5 runs (9 atoms): from 10 s (225 k-points, light settings) to 17 s (468 k-points) on 4 vCPUs (AMD EPYC), summing to 74 s.", "r²SCAN relaxation, 2 runs (9 atoms, 5 steps): 10 s (250 k-points) and 10 s (468 k-points) on 16 vCPUs (AMD EPYC).", "r²SCAN single point with band energies (9 atoms, 275 k-points, bands at 108 k-points): 11 s on 16 vCPUs (AMD EPYC).", "Together these used 14 vCPU-minutes."]}}